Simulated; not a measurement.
{"formula": "Cs3Rb2CeF9", "space_group": "P-3m1", "property": "spin–orbit splittings at the band edges", "method": {"name": "r²SCAN with spin–orbit coupling", "program": "dft", "known_error": "In our tests on 11 semiconductors with no atom heavier than tellurium, r²SCAN's split-off energies were typically 5% under the measured ones (in Carrier and Wei, arXiv:cond-mat/0403409), while its gaps are usually too narrow, and its spin splittings have had only one test against measurement (Sakano et al., arXiv:1205.3005)."}, "notes": ["The bands, and so the gap, were made self-consistent with spin–orbit coupling, with no atom moved.", "The crystal has an inversion, which with time reversal keeps every level twofold, so no band's spins are split.", "The remaining notes are on the crystal's structure and ground state.", "The gap of a halide in r²SCAN is typically 25 to 35% too narrow, by our tests."], "structure": {"cell": {"a": 7.083, "c": 8.752}, "sites": [["Cs", "1a", 0, 0, 0], ["Cs", "2d", "1/3", "2/3", 0.2299], ["Rb", "2d", "1/3", "2/3", 0.8042], ["Ce", "1b", 0, 0, 0.5], ["F", "3e", 0.5, 0, 0], ["F", "6i", 0.1395, 0.8605, 0.6505]], "relaxed_in": "r²SCAN", "starting_structure": "a calculated one from the Alexandria database"}, "values": {"r²SCAN_gap_without_the_coupling_eV": 1.91, "r²SCAN_gap_with_the_coupling_eV": 1.83, "valence_top_at": "Γ", "conduction_bottom_at": "A", "valence_spin_splitting_meV": 0, "valence_spin_splitting_coefficient_α_eV_Å": 0, "conduction_spin_splitting_meV": 0, "conduction_spin_splitting_coefficient_α_eV_Å": 0}, "ground_state": {"method": "r²SCAN", "program": "dft", "energy_above_hull_meV_per_atom": 59, "magnetic_order": "none"}, "notes_on_the_results": {"notes": ["Without the coupling, neither edge is a threefold level that lies clear of the other bands, so no split-off energy is given."]}, "run_times": {"this_property": ["r²SCAN+SOC single point with band energies (15 atoms, 36 k-points, with a search for the band edges over many further k-points): 16 s on 16 vCPUs (Intel Xeon)."]}}